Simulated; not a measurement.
{"formula": "KTcF5", "space_group": "C2/c", "property": "refractive index and optical absorption", "method": {"name": "r²SCAN by independent particles, moved to HSE06's gap, without excitons, local fields, phonons or spin–orbit coupling", "program": "dft", "known_error": "We have no test on magnets, and in our tests on 54 other crystals with direct gaps over 1.2 eV, it missed the refractive index measured below the gap by 3% on average."}, "notes": ["In a magnet one shift for all transitions is crude, and those within an ion's own shell, which colour many such crystals, are missing.", "The onsets share the error of HSE06's gap. In our one test on a magnet of a 4d or 5d metal HSE06's gap was about 2 eV wider than the measured one, and in 44 magnetic insulators of 3d metals it missed by 0.7 eV on average.", "Coordinates of k are in the reciprocal axes of the conventional cell.", "The remaining notes are on the crystal's structure and ground state.", "r²SCAN can choose the wrong magnetic order, or give one to a crystal that really has none."], "caution": "Some of these results are doubtful; see the notes after them.", "values": {"refractive_index_at_long_wavelengths": 1.48, "electronic_permittivity": 2.2, "refractive_index_at_589_nm": 1.5, "refractive_index_at_589_nm_by_polarisation": {"along c": 1.48, "along b": 1.5, "perpendicular to the bc plane": 1.52}, "birefringence_at_long_wavelengths": 0.047, "birefringence_at_589_nm": 0.044, "abbe_number": 39, "onset_of_direct_absorption_at_1_per_μm_eV": 4.44, "onset_above_band_gap_eV": 0.92, "onset_of_direct_absorption_at_10_per_μm_eV": 4.47, "direct_absorption_at_589_nm_per_μm": 0, "efficiency_of_an_ideal_solar_cell_0.5_μm_thick_by_direct_absorption_percent": 0.0}, "structure": {"cell": {"a": 9.744, "b": 7.329, "c": 7.87, "beta": 113.1}, "sites": [["K", "4e", 0, 0.469, 0.25], ["Tc", "4a", 0, 0, 0], ["F", "4e", 0, 0.0509, 0.25], ["F", "8f", 0.0149, 0.2595, 0.9747], ["F", "8f", 0.2121, 0.0206, 0.6061]], "relaxed_in": "r²SCAN", "starting_structure": "a calculated one from the Alexandria database"}, "ground_state": {"method": "r²SCAN", "program": "dft", "energy_above_hull_meV_per_atom": 18, "magnetic_order": "antiferromagnetic"}, "notes_on_the_results": {"notes": ["Every transition is moved up by 1.60 eV, which makes the least direct gap 3.52 eV, as in HSE06. That is also its band gap, to within 0.02 eV.", "The transition across r²SCAN's least direct gap, at the zone-boundary point k = (1, 0, 0), is forbidden or nearly so: its Kane energy 2|p|²/m is under 0.01 eV. No transition at that point up to 3.0 eV higher has a mean Kane energy of 1 eV.", "Direct absorption that is under 1 per μm, but can still matter in a thick piece, begins at the least direct gap of 3.52 eV.", "Some polarisation reaches 1 per μm at 4.32 eV, but from 5.51 to 6.47 eV none does, and only at 6.88 eV do they all. The first polarisation lies at 7° from c and the last nearly perpendicular to the bc plane, 89° apart. In between, the strongest absorption falls back to 0.00 per μm, at 5.68 eV.", "Up to 11 eV, the mean ε₂, smoothed by 0.1 eV, has peaks of 0.82 at 4.5 eV, 2.6 at 7.1 eV, 3.0 at 7.6 eV and 3.9 at 10.3 eV.", "A weaker band lies below the main absorption, and the onset at 1 per μm may be either's.", "The remaining notes are on the crystal's structure and ground state.", "Without a U, the gap in r²SCAN of a compound with moments on an open d shell can be several times too narrow."]}, "run_times": {"this_property": ["HSE06 single point with band energies (14 atoms, 36 k-points, bands at 8 k-points, spin-polarised): 37 s on 16 vCPUs (AMD EPYC).", "r²SCAN single point with independent-particle optics (14 atoms, 144 k-points, 72-point k-mesh for the optics, 121 bands, k·p interpolation between the k-points, spin-polarised): 95 s on 16 vCPUs (AMD EPYC).", "r²SCAN single point with independent-particle optics (14 atoms, 144 k-points, 1 k-point for the optics, 33 empty bands, spin-polarised): 35 s on 16 vCPUs (AMD EPYC).", "Together these used 45 vCPU-minutes."]}}